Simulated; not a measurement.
{"formula": "AgIn5Se8", "space_group": "P-42m", "property": "point defect", "of": {"defect": "interstitial Se"}, "method": {"name": "DD-RSH-CAM supercell at one k-point, with the atoms held where r²SCAN+rVV10 left them after a search in PBEsol, and corrected for its size", "program": "VASP 6.6.1, with our DFT code for the band gap and the permittivities, and pydefect 0.10.1 for the correction"}, "notes": ["Charges from +2 to −2 were calculated, in a supercell of 56 atoms whose images lie 11.6 Å apart. There, at one mean-value k-point, away from Γ, VASP relaxed 17 defect structures with PBEsol, and then, with r²SCAN+rVV10, the best at each charge that the defect held. A relaxation stops, often at its first step in the second functional, once it is predicted to gain under 4 meV more in the first or 8 meV in the second, and that gain is counted. One that runs out of steps may have up to 50 meV left. The size correction (after Kumagai and Oba) uses a static permittivity of 10.4 to 11.5 by axis.", "Only its likeliest places were calculated, so a lower one may have been missed. Only the nearest neighbours are listed, so longer bonds may be left out.", "The remaining notes are on the crystal's structure and ground state.", "A real form can lie above another if it is made at high pressure or temperature. DFT can also misrank two forms, as r²SCAN puts rutile above anatase, and hcp Co above bcc.", "r²SCAN+rVV10 puts Cu's and Ag's filled d levels too high, so such a compound's gap is typically 0.6 to 1.1 eV too narrow, and can close."], "caution": "Some of these results are doubtful; see the notes after them.", "structure": {"cell": {"a": 5.799, "c": 11.761}, "sites": [["Ag", "1a", 0, 0, 0], ["In", "1b", 0.5, 0.5, 0.5], ["In", "4m", 0, 0.5, 0.2453], ["Se", "4n", 0.225, 0.225, 0.3883], ["Se", "4n", 0.2754, 0.2754, 0.8836]], "relaxed_in": "r²SCAN+rVV10", "starting_structure": "a measured one from the Crystallography Open Database"}, "values": {"host_band_gap_eV": 1.51, "stable_charges": [2, 0], "further_charges_may_be_stable": true, "transition_levels": [{"charges": "+2/0", "above_valence_band_eV": 0.58, "below_conduction_band_eV": 0.93}]}, "ground_state": {"method": "r²SCAN+rVV10", "program": "our DFT code", "energy_above_hull_meV_per_atom": 6, "magnetic_order": "none"}, "notes_on_the_results": {"notes": ["VASP then ran DD-RSH-CAM on three of the defect's structures and on the perfect cell, with the atoms held. Those are the states that were stable in r²SCAN or might become so, and the hybrid hasn't tested any other charge. The valence-band top is the perfect cell's highest level, moved by r²SCAN's step from its k-point to the true top, and the gap of 1.5 eV is DD-RSH-CAM's by our DFT code. DD-RSH-CAM's share of exact exchange falls from 100% at short range to 14% at long range, which is the inverse of the crystal's electronic permittivity, and is half way between at 0.4 Å.", "As the Fermi level rises through the gap, the defect's charge goes from +2 to 0. (+2/0) lies 0.58 eV above the valence-band top and 0.93 eV below the conduction-band bottom. It takes more than one electron at once, but there the charge +1 lies 0.06 eV higher, so near that a negative U isn't shown. No negative state was found to be stable in the gap.", "Counting from the valence-band top, the study from r²SCAN+rVV10's energies, in HSE06's gap of 1.2 eV, has (+2/+1) at 0.28 eV; (+1/0) at 0.40 eV. That puts (+2/+1) 0.91 eV and (+1/0) 0.78 eV below HSE06's conduction-band bottom. Not all of that study's levels are settled.", "At a charge of 0, it has 1 Ag at 2.63 Å, 1 Se at 2.67 Å and 2 In at 2.68 Å, and one Se atom has moved 1.2 Å away from it. At a charge of +2, it has 3 Se at 2.52 to 2.74 Å.", "The remaining notes are on the crystal's structure and ground state.", "The crystal lies 6 meV per atom above another structure of this formula, one built by analogy with a form of AgIn₅S₈, in space group F-43m."], "on_the_method": {"known_error": "This sort of defect wasn't checked systematically, but donors' levels deeper than 0.1 eV were 0.4 eV from measured ones on average, and anion vacancies' 0.2 eV."}}, "run_times": {"this_property": ["Our DFT code, r²SCAN DFPT permittivity and Born charges with their ground state (14 atoms, 100 k-points, 405-point k-mesh for the density and further k-points of its own for the field's response): 3.0 min on 16 vCPUs (AMD EPYC).", "Our DFT code, RPA@r²SCAN dielectric matrix at one q-point with its ground state (14 atoms, 2 k-points, 1,650 empty bands, 150 eV screening cutoff): 58 s on 16 vCPUs (AMD EPYC).", "Our DFT code, DD-RSH-CAM single point (14 atoms, 75 k-points): 2.8 min on 16 vCPUs (AMD EPYC).", "Our DFT code, DD-RSH-CAM's screened stand-in single point with band energies (14 atoms, 75 k-points, bands at 2 k-points): 4.2 min on 16 vCPUs (AMD EPYC).", "Our DFT code, r²SCAN single point, 2 runs (14 atoms): 17 s (32 k-points) and 29 s (100 k-points) on 4 vCPUs (AMD EPYC).", "Our DFT code, r²SCAN single point with band energies (14 atoms, 64 k-points, bands at 59 k-points): 21 s on 16 vCPUs (AMD EPYC).", "Our DFT code, r²SCAN single point with band energies (14 atoms, 64 k-points, bands at 14 k-points): 31 s on 4 vCPUs (AMD EPYC).", "Our DFT code, HSE06 single point with band energies (14 atoms, 75 k-points, bands at 2 k-points): 4.1 min on 16 vCPUs (AMD EPYC).", "Our DFT code, r²SCAN single point with band energies (14 atoms, 75 k-points, bands at 4 k-points): 15 s on 4 vCPUs (AMD EPYC).", "Our DFT code, r²SCAN DFPT Γ-point phonons, permittivity and Born charges with their ground state (14 atoms, 100 k-points, 405-point k-mesh for the density and further k-points of its own for the field's response): 4.1 min on 16 vCPUs (AMD EPYC).", "pydefect, finite-size charge corrections, 17 runs: 2 to 3 s each on 4 vCPUs (AMD EPYC), summing to 37 s.", "Its runs, timed or not, include those on the perfect crystal, and the semilocal search for the defect's structures."]}}